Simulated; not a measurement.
{"formula": "ThSF2", "space_group": "Pmmn", "property": "band gap", "method": {"name": "HSE06, without phonons or spin–orbit coupling, but for the values that name the coupling", "program": "dft", "known_error": "In our tests on crystals other than halides to which it gave 4 to 6 eV, HSE06 missed 14 measured band gaps by 0.4 eV on average, nearly always too narrow, and 28 edges of absorption by as much, either way."}, "notes": ["The change that spin–orbit coupling makes to the gap is from HSE06 made self-consistent with it."], "values": {"band_gap_eV": 4.01, "gap_type": "direct", "valence_top_at": "Γ", "conduction_bottom_at": "Γ", "least_direct_gap_eV": 4.01, "band_gap_with_spin_orbit_eV": 4.04, "least_direct_gap_with_spin_orbit_eV": 4.04}, "structure": {"origin_choice": 2, "cell": {"a": 4.118, "b": 5.264, "c": 5.999}, "sites": [["Th", "2a", 0.25, 0.25, 0.228], ["S", "2b", 0.25, 0.75, 0.4303], ["F", "4e", 0.25, 0.5157, 0.8924]], "relaxed_in": "r²SCAN", "starting_structure": "a calculated one from the Alexandria database"}, "ground_state": {"method": "r²SCAN", "program": "dft", "energy_above_hull_meV_per_atom": 0, "band_gap_eV": 3.04, "band_gap_with_spin_orbit_eV": 3.01, "magnetic_order": "none"}, "run_times": {"this_property": ["HSE06 single point with band energies, 2 runs (8 atoms): 6 s (36 k-points, bands at 1 k-point) and 12 s (54 k-points, bands at 7 k-points) on 16 vCPUs.", "HSE06+SOC single point with band energies (8 atoms, 36 k-points, bands at 1 k-point): 20 s on 16 vCPUs (AMD EPYC).", "Together these used 10 vCPU-minutes."]}}